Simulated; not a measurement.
{"material": "amorphous SiO₂/largely crystalline HfO₂ with an oxide layer of 75% Zr and 25% Ga", "family": "dipole layers between amorphous silica and largely crystalline hafnia", "design": {"dopant": "Ga", "codopant": "Zr", "share": 75}, "added_cations_1e14_per_cm2": {"Ga": 1.81, "Zr": 5.44}, "method": "Learned potentials made this structure. NEP89 quenched the two films, and PET-MAD relaxed them, and then, with every mass set to 25 u, melted the middle of the stack at 5000 K, held it at 3200 K for 4.5 ps, cooled it to 1400 K in 9 ps and then to 100 K, and relaxed it. r²SCAN at 500 eV (PAW, Γ point, dipole correction) then relaxed it for up to 12 steps, towards 0.12 eV/Å. Atoms tagged 0 stayed where the potentials put them, and those tagged 2 moved as one body. The undoped stacks' and crystalline oxides' values were calculated beforehand in the DFT code, with the same PAW files. A threshold shift is the vacuum step of a blank, which is the same stack with a layer of HfO₂, less this stack's.", "check_against_measurements": "This method missed its check: for six elements, differences between mean shifts were 0.32 V off, where 0.25 was allowed and predicting no change gives 0.44. That supports a large change's direction, and not its size. The other quantities are unchecked. No measured shift was compared for Ga. No measured shift was compared for Zr.", "limits": "There is no silicon channel, gate metal or fixed charge, and the layer was put at the interface by hand. The potentials have no explicit long-range electrostatics. PET-MAD's energies favour large dipoles more than r²SCAN's do, so it probably exaggerates differences between layers. The slab's free faces can set its gap. The melt's height is fixed by an assumed volume for each oxide, which the added thickness mostly repeats.", "note": "This is one small glass. Its step scatters from glass to glass by 0.6 to 1.2 V, depending on the layer, so only the mean of many is a prediction. A state's shares are as the DFT code divides it among the atoms, and another division would give other shares.", "zero_of_the_shifts": "The blank only adds HfO₂ to HfO₂, which should shift nothing, yet its vacuum step lies 0.26 ± 0.05 V from that of the stack with no layer, for an unknown cause. So the zero of these shifts is unsure by about that much, and those from the blank were mostly more negative than the measured ones. This layer's mean shift is negative from the blank and positive from the stack with no layer, so the calculation doesn't show which way it moves a threshold.", "threshold_shift_of_all_cells_V": {"mean": -0.152, "standard_error": 0.068, "cells": 128, "mean_from_the_stack_with_no_layer": 0.113}, "r2SCAN": {"vacuum_step_hafnia_less_silica_eV": -0.439, "slab_gap_eV": 3.671, "highest_filled_state_shares": {"O": 0.96, "Si": 0.0, "Hf": 0.04, "Ga": 0.0, "Zr": 0.0}, "lowest_empty_state_shares": {"O": 0.32, "Si": 0.0, "Hf": 0.14, "Ga": 0.0, "Zr": 0.54}, "threshold_shift_V": -1.352, "largest_force_left_eV_per_angstrom": 0.095, "dopants": {"Ga": {"effective_coordination_number": 4.43, "oxygen_bond_angstrom": 1.886, "share_of_its_oxygens_on_Si": 0.22, "share_of_its_oxygens_on_Hf": 0.67}, "Zr": {"effective_coordination_number": 5.38, "oxygen_bond_angstrom": 2.109, "share_of_its_oxygens_on_Si": 0.04, "share_of_its_oxygens_on_Hf": 0.81}}, "Si_O_Si_bridges": 45, "oxygens_on_one_Si": 6, "O_O_bonds": 0}, "structure_from_the_learned_potentials": {"cell_angstrom": [10.5, 10.5, 29.0], "elements": "O O Si O Si O Si O O O O Si O Si O O Si O O O O O O Si O O O O Si O O O Si Si Si O O Si O O Si O Si O O Si Si O O Si O Si Si O Si Si O O O O O O O O O O O Si O O Si Si Hf O O Hf O Hf Hf O O O O O O Hf O Hf O O O O O Hf Hf O Hf Hf O O Hf Hf O O Hf Hf Hf O O Hf O Hf O O O O O O Hf Hf O O O Hf O Hf O O O O O O O O O O O O Hf O O O Hf Hf Ga O O O Ga O O O Zr Zr O O O Zr O Zr O Zr O O O Zr O", "tags": "11100011000100101010111111001111011110100100110001010000101110011011010122222211221222221121222212211121121121211122221212121121112111112112112111111111111111111111111", "positions_angstrom": [[7.465, 2.844, 10.22], [3.476, 5.361, 9.974], [0.495, 6.094, 10.852], [10.055, 2.446, 8.97], [4.059, 4.326, 6.02], [10.076, 6.903, 7.812], [3.269, 6.091, 11.389], [9.173, 0.229, 14.181], [9.13, 8.247, 5.933], [6.52, 6.773, 7.775], [8.006, 0.011, 5.865], [4.343, 8.721, 10.548], [5.602, 4.932, 5.954], [1.937, 6.441, 5.712], [1.072, 7.199, 9.772], [5.473, 0.71, 6.603], [6.109, 5.359, 12.121], [7.048, 4.171, 8.007], [6.999, 6.734, 12.29], [9.766, 10.467, 7.718], [8.788, 0.569, 10.217], [5.573, 7.956, 9.904], [1.509, 0.326, 9.914], [3.013, 0.549, 9.346], [3.759, 1.298, 10.581], [9.661, 6.648, 11.59], [3.003, 5.303, 5.174], [2.064, 6.485, 7.337], [9.574, 9.6, 13.145], [6.57, 4.303, 13.26], [2.134, 3.224, 9.361], [4.51, 5.697, 12.375], [3.913, 1.186, 6.447], [8.255, 7.465, 11.497], [6.442, 3.816, 9.477], [3.735, 9.589, 9.34], [1.743, 5.832, 11.894], [9.46, 9.825, 6.228], [6.334, 5.044, 10.546], [7.665, 1.368, 8.06], [1.809, 9.397, 5.97], [8.022, 7.762, 9.905], [6.841, 5.403, 6.952], [6.835, 9.361, 7.979], [8.368, 8.766, 12.465], [0.624, 3.129, 9.986], [6.793, 7.977, 8.834], [0.389, 10.054, 5.444], [3.007, 0.001, 5.737], [4.914, 0.79, 11.588], [3.948, 2.685, 5.728], [3.494, 4.052, 9.034], [1.074, 7.456, 8.173], [0.328, 6.162, 5.407], [9.141, 1.09, 8.734], [9.542, 6.713, 6.285], [2.24, 0.268, 12.592], [3.537, 4.511, 7.501], [4.711, 9.619, 11.94], [6.25, 0.597, 10.688], [0.119, 4.653, 10.22], [3.166, 1.264, 7.892], [1.465, 8.93, 7.532], [0.705, 2.25, 11.37], [3.329, 7.684, 11.191], [2.218, 7.992, 5.208], [10.422, 10.172, 11.907], [7.619, 1.414, 10.959], [8.254, 5.712, 6.172], [4.913, 3.284, 9.288], [6.946, 0.243, 7.109], [1.122, 0.664, 11.486], [9.803, 8.865, 23.388], [2.799, 2.368, 21.82], [8.048, 4.772, 23.815], [8.052, 0.957, 22.3], [9.797, 2.37, 21.817], [4.55, 0.957, 22.303], [2.458, 5.088, 19.394], [8.118, 1.169, 20.108], [2.8, 7.615, 21.803], [1.051, 10.009, 23.82], [7.484, 9.157, 19.433], [8.054, 10.014, 23.821], [9.801, 5.088, 22.001], [6.302, 8.866, 23.392], [6.3, 10.342, 22.011], [1.053, 6.203, 22.283], [4.523, 1.103, 20.226], [1.288, 6.126, 15.57], [4.548, 10.013, 23.826], [3.048, 6.903, 18.11], [9.806, 7.616, 21.801], [2.802, 3.621, 23.401], [6.3, 3.624, 23.396], [8.049, 2.328, 23.772], [9.727, 5.851, 19.077], [9.799, 3.622, 23.399], [9.802, 10.342, 22.005], [8.011, 6.369, 20.075], [7.01, 6.26, 16.156], [8.035, 3.363, 17.36], [4.552, 2.326, 23.777], [4.914, 9.02, 19.553], [6.311, 7.495, 19.745], [1.051, 0.956, 22.299], [9.869, 2.18, 19.723], [9.785, 7.534, 17.967], [1.051, 7.567, 23.759], [8.195, 8.922, 17.542], [1.051, 4.766, 23.817], [6.686, 2.408, 13.917], [9.552, 1.921, 17.68], [2.418, 9.853, 18.793], [6.301, 5.089, 21.995], [8.054, 7.573, 23.754], [6.296, 2.368, 21.816], [2.803, 5.086, 22.003], [3.151, 8.226, 19.7], [8.052, 6.206, 22.281], [2.202, 2.161, 17.426], [4.552, 4.77, 23.817], [1.366, 3.474, 19.884], [2.801, 8.864, 23.391], [9.015, 3.933, 19.207], [5.005, 8.727, 14.098], [1.047, 2.323, 23.774], [4.444, 6.441, 20.152], [8.662, 5.287, 17.035], [8.362, 7.719, 15.709], [6.303, 7.619, 21.802], [5.29, 2.124, 15.477], [1.04, 6.35, 20.151], [1.432, 0.395, 15.333], [6.901, 10.455, 17.313], [6.467, 2.483, 18.301], [4.554, 7.572, 23.754], [3.429, 4.666, 16.31], [2.737, 1.908, 19.582], [2.801, 10.34, 22.007], [6.27, 4.428, 16.625], [9.792, 9.793, 16.698], [4.551, 6.205, 22.282], [9.918, 1.192, 15.728], [5.609, 0.38, 16.079], [6.651, 7.337, 17.714], [0.16, 8.64, 13.999], [6.23, 10.196, 14.439], [1.817, 9.638, 13.976], [1.82, 8.515, 16.431], [4.441, 1.004, 17.655], [0.981, 1.019, 20.16], [4.752, 3.144, 17.196], [1.499, 3.96, 16.398], [0.324, 2.949, 15.282], [4.231, 9.561, 15.895], [7.87, 1.703, 12.501], [0.006, 7.76, 15.998], [0.924, 5.012, 17.971], [3.091, 6.91, 16.03], [3.84, 3.635, 19.018], [2.672, 0.003, 16.932], [5.104, 1.746, 12.821], [5.276, 7.038, 15.19], [8.08, 2.384, 15.523], [6.274, 0.565, 19.284], [3.046, 8.243, 14.096]]}, "structure_after_r2SCAN": {"cell_angstrom": [10.5, 10.5, 29.0], "elements": "O O Si O Si O Si O O O O Si O Si O O Si O O O O O O Si O O O O Si O O O Si Si Si O O Si O O Si O Si O O Si Si O O Si O Si Si O Si Si O O O O O O O O O O O Si O O Si Si Hf O O Hf O Hf Hf O O O O O O Hf O Hf O O O O O Hf Hf O Hf Hf O O Hf Hf O O Hf Hf Hf O O Hf O Hf O O O O O O Hf Hf O O O Hf O Hf O O O O O O O O O O O O Hf O O O Hf Hf Ga O O O Ga O O O Zr Zr O O O Zr O Zr O Zr O O O Zr O", "tags": "11100011000100101010111111001111011110100100110001010000101110011011010122222211221222221121222212211121121121211122221212121121112111112112112111111111111111111111111", "positions_angstrom": [[7.479, 2.891, 10.205], [3.46, 5.435, 9.939], [0.504, 6.138, 10.862], [10.055, 2.446, 8.97], [4.059, 4.326, 6.02], [10.076, 6.903, 7.812], [3.286, 6.128, 11.382], [9.124, 0.386, 14.197], [9.13, 8.247, 5.933], [6.52, 6.773, 7.775], [8.006, 0.011, 5.865], [4.342, 8.764, 10.555], [5.602, 4.932, 5.954], [1.937, 6.441, 5.712], [1.088, 7.232, 9.772], [5.473, 0.71, 6.603], [6.143, 5.408, 12.074], [7.048, 4.171, 8.007], [7.04, 6.775, 12.271], [9.766, 10.467, 7.718], [8.754, 0.559, 10.193], [5.562, 7.996, 9.892], [1.456, 0.376, 9.9], [2.961, 0.559, 9.334], [3.694, 1.364, 10.526], [9.694, 6.737, 11.601], [3.003, 5.303, 5.174], [2.064, 6.485, 7.337], [9.525, 9.76, 13.157], [6.616, 4.307, 13.138], [2.111, 3.287, 9.333], [4.536, 5.7, 12.33], [3.913, 1.186, 6.447], [8.278, 7.54, 11.502], [6.443, 3.859, 9.48], [3.686, 9.605, 9.353], [1.76, 5.858, 11.89], [9.46, 9.825, 6.228], [6.365, 5.13, 10.486], [7.665, 1.368, 8.06], [1.809, 9.397, 5.97], [8.026, 7.802, 9.902], [6.841, 5.403, 6.952], [6.835, 9.361, 7.979], [8.367, 8.863, 12.452], [0.608, 3.188, 9.968], [6.793, 7.977, 8.834], [0.389, 10.054, 5.444], [3.007, 0.001, 5.737], [4.882, 0.907, 11.502], [3.948, 2.685, 5.728], [3.488, 4.096, 9.045], [1.074, 7.456, 8.173], [0.328, 6.162, 5.407], [9.141, 1.09, 8.734], [9.542, 6.713, 6.285], [2.248, 0.347, 12.552], [3.537, 4.511, 7.501], [4.716, 9.732, 11.9], [6.199, 0.683, 10.586], [0.097, 4.711, 10.208], [3.166, 1.264, 7.892], [1.465, 8.93, 7.532], [0.718, 2.342, 11.361], [3.358, 7.729, 11.237], [2.218, 7.992, 5.208], [10.378, 10.334, 11.925], [7.594, 1.439, 10.904], [8.254, 5.712, 6.172], [4.906, 3.334, 9.324], [6.946, 0.243, 7.109], [1.112, 0.755, 11.479], [9.795, 9.298, 23.285], [2.792, 2.8, 21.716], [8.041, 5.204, 23.712], [8.044, 1.39, 22.197], [9.79, 2.802, 21.714], [4.543, 1.39, 22.2], [2.473, 5.482, 19.308], [8.11, 1.574, 20.011], [2.792, 8.048, 21.7], [1.044, 10.442, 23.717], [7.477, 9.545, 19.372], [8.047, 10.446, 23.718], [9.794, 5.521, 21.897], [6.294, 9.299, 23.289], [6.292, 10.775, 21.908], [1.045, 6.636, 22.18], [4.513, 1.512, 20.123], [1.259, 6.431, 15.486], [4.54, 10.446, 23.723], [3.04, 7.282, 17.99], [9.799, 8.048, 21.697], [2.794, 4.053, 23.298], [6.293, 4.057, 23.293], [8.041, 2.76, 23.669], [9.75, 6.223, 19.045], [9.792, 4.054, 23.296], [9.795, 10.775, 21.901], [8.008, 6.76, 19.989], [7.052, 6.659, 16.066], [8.05, 3.743, 17.225], [4.545, 2.758, 23.673], [4.9, 9.409, 19.44], [6.311, 7.892, 19.652], [1.044, 1.389, 22.196], [9.856, 2.58, 19.618], [9.754, 7.887, 17.935], [1.043, 8.0, 23.656], [8.204, 9.317, 17.486], [1.044, 5.198, 23.713], [6.682, 2.418, 13.85], [9.55, 2.307, 17.585], [2.387, 10.225, 18.699], [6.294, 5.522, 21.892], [8.046, 8.006, 23.651], [6.289, 2.801, 21.713], [2.795, 5.518, 21.899], [3.139, 8.609, 19.589], [8.044, 6.639, 22.178], [2.074, 2.492, 17.356], [4.545, 5.203, 23.714], [1.366, 3.889, 19.803], [2.793, 9.297, 23.288], [8.99, 4.327, 19.074], [4.978, 9.135, 14.086], [1.039, 2.755, 23.67], [4.424, 6.84, 20.046], [8.717, 5.656, 16.835], [8.369, 8.151, 15.648], [6.295, 8.051, 21.699], [5.24, 2.496, 15.39], [1.055, 6.763, 20.05], [1.371, 0.722, 15.212], [6.829, 10.791, 17.261], [6.474, 2.845, 18.159], [4.547, 8.005, 23.651], [3.408, 5.025, 16.19], [2.725, 2.308, 19.473], [2.793, 10.773, 21.904], [6.285, 4.84, 16.536], [9.812, 10.186, 16.729], [4.544, 6.637, 22.178], [9.884, 1.503, 15.652], [5.527, 0.779, 16.078], [6.672, 7.688, 17.642], [0.139, 8.824, 13.992], [6.234, 10.637, 14.415], [1.775, 9.824, 14.008], [1.781, 8.856, 16.307], [4.355, 1.421, 17.569], [0.97, 1.432, 20.063], [4.781, 3.564, 17.074], [1.448, 4.299, 16.301], [0.26, 3.292, 15.206], [4.13, 10.037, 15.744], [7.853, 1.682, 12.44], [-0.012, 8.008, 15.994], [0.922, 5.389, 17.885], [3.078, 7.204, 15.928], [3.816, 4.02, 18.868], [2.574, 0.401, 16.853], [5.057, 1.885, 12.708], [5.317, 7.462, 15.121], [8.047, 2.631, 15.451], [6.266, 0.955, 19.222], [3.065, 8.467, 14.083]]}, "run_times": ["melt and quench of 2 cells with the learned potential PET-MAD, 64 runs (167 atoms): 3,161 to 8,061 s each on 4 vCPUs (AMD EPYC).", "r²SCAN relaxation, 128 runs (167 atoms): 102 to 1,540 s each on 16 vCPUs (AMD EPYC, Intel Xeon).", "HSE06 single point, 4 runs (167 atoms): 429 to 644 s each on 16 vCPUs (AMD EPYC)."]}